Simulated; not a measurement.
{"formula": "CuAg5", "space_group": "P4/mmm", "property": "optical response and colour of a metal", "method": {"name": "r²SCAN", "program": "dft", "known_error": "In our tests on 21 metals, its reflectance near 633 nm missed the measured one by 4 percentage points in the median, but by 19 to 28 in copper, TiN and AuAl₂, and in an earlier test by 38 in VN."}, "notes": ["The spectrum is that of independent particles, without local fields or spin–orbit coupling. The free electrons' damping isn't calculated, but taken as 0.1 eV. The transitions between bands are smeared by 0.1 eV, and their lifetimes, which would smooth peaks and dips, are left out.", "A reflectance is a flat surface's at normal incidence, and the colour is that of its mirror reflection in daylight. They and ε are means over polarisations. The film is free-standing and has that mean ε, and the sunlight is AM1.5G. The sphere is far smaller than the wavelength, and a value for a range is a mean over photon energy.", "r²SCAN puts the filled d bands of Ag too high, so any transitions from them begin too low, in a true metal by some tenths of an eV.", "The lowest plasmon is taken as the first energy at which ε₁ rises through zero with an ε₂ under 2, or under 5 if that zero is sharp."], "structure": {"cell": {"a": 2.873, "c": 11.868}, "sites": [["Cu", "1a", 0, 0, 0], ["Ag", "1d", 0.5, 0.5, 0.5], ["Ag", "2g", 0, 0, 0.3243], ["Ag", "2h", 0.5, 0.5, 0.1481]], "relaxed_in": "r²SCAN", "starting_structure": "a calculated one from the Open Quantum Materials Database"}, "values": {"unscreened_plasma_energy_of_free_electrons_eV": 8.9, "least_unscreened_plasma_energy_over_polarisations_eV": 8.79, "polarisation_of_plasmon_and_onset": "none, as they are those of the mean ε", "lowest_plasmon_eV": null, "interband_onset_eV": null, "reflectance_percent": {"450 nm": 69, "550 nm": 89, "633 nm": 96, "650 nm": 96}, "permittivity_at_633_nm": {"ε1": -16, "ε2": 1.5}, "interband_ε2": {"0.5 eV": 17, "0.75 eV": 4.0, "1 eV": 1.6, "1.25 eV": 0.85, "1.5 eV": 0.51, "2 eV": 0.51, "3 eV": 2.5, "5 eV": 4.0}, "plasmonic_quality_−ε1/ε2_at_633_nm": 11, "colour_CIELAB": {"L*": 95, "a*": 0, "b*": 14, "C*": 14}, "sunlight_absorbed_by_an_opaque_piece_percent": 11, "daylight_through_a_10_nm_film_percent": 59, "width_of_hyperbolic_range_eV": 0.0, "absorption_of_a_small_sphere_in_water_um2_per_um3": {"400 to 700 nm": 44, "700 to 1350 nm": 0.44}, "mean_interband_ε2_from_800_to_2500_nm": 3.3}, "ground_state": {"method": "r²SCAN", "program": "dft", "energy_above_hull_meV_per_atom": 44, "magnetic_order": "none"}, "notes_on_the_results": {"notes": ["The free electrons' plasma energy is 8.90 eV (8.9 across c and 8.8 along c). The mean ε₁ first rises through zero at 3.52 eV, but with an ε₂ of 3.4 that is too damped to count as a plasmon. With such a loss a zero counts only if its width is under a fifth of its energy, and this one's width is 1.32 eV. The mean ε has no plasmon up to 24 eV. By axis, the lowest plasmons are: 7.26 eV (a zero at 3.52 eV is too damped) across c and none under 8 eV (a zero at 3.51 eV is too damped) along c.", "Up to 8 eV, the mean ε₂ of the transitions between bands has a local peak of 5.8 at 4.0 eV. It is already over 1 at 0.3 eV, the lowest energy that is looked at, so no onset is given. But it falls under 1 higher up. Counting only energies below 5 eV, it stays there longest from 1.19 eV, and that stretch ends at 2.14 eV.", "Between 0.5 and 5 eV, a small sphere of it in water absorbs with its most prominent peak at 3.09 eV, where its cross-section for each volume is 124 μm² per μm³ and ε is −3.1 + 2.5i. The sphere's plasmon needs ε₁ near −3.5 and a small ε₂.", "From 7.19 eV to 7.25 eV, ε₁ is negative for one polarisation and positive for another. But to count as hyperbolic it has to be larger in size than ε₂ in both, and no such range is 0.05 eV wide. Within that stretch it comes nearest at 7.22 eV, where ε is −0.03 + 2.0i across c and 0.03 + 2.1i along c."]}, "run_times": {"this_property": ["r²SCAN single point with independent-particle optics (6 atoms, 676 k-points, 338-point k-mesh for the optics, 90 bands, k·p interpolation between the k-points): 88 s on 4 vCPUs (AMD EPYC)."]}}